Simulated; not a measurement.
{"formula": "Y7Pd2Te2", "space_group": "Imm2", "property": "magnetic ground state among collinear orders", "method": {"name": "r²SCAN", "program": "dft", "known_error": "On metals with no moment on V to Ni or in an f shell in our tests, it told rightly whether a magnet has a net moment or is an antiferromagnet in 4 of 7, gave moments to 7 of 18 that have no magnetic order, and made weak magnets' moments several times too large. Its competing phases and elements may have used any of our builds. Put on one zero, their energies agreed within 0.13 meV per atom in nine of ten, but about one magnetic run in fifty ended in another state."}, "notes": ["The moments are spins alone, and a site's is that within a sphere whose radius is about 0.4 of its atom's shortest bond.", "A label such as Y2 counts that element's sites, in the structure's order.", "The values with spin–orbit coupling rest on a further run, with no atom moved and the spins started along c. All the others leave it out.", "The polarisation is averaged over about 0.1 eV."], "caution": "Some of these results are doubtful; see the notes after them.", "values": {"magnetic_order": "ferromagnetic", "kind_of_order_is_decided_in_this_method": false, "net_moment_μB_per_formula_unit": 0.97, "magnetisation_T": 0.037, "site_moments_μB": {"Y2": 0.07, "Y3": 0.06}, "spin_polarisation_at_fermi_level_percent": 13, "with_spin_orbit": {"net_spin_moment_μB_per_formula_unit": 0.99}, "without_it_on_the_same_k_points": {"net_spin_moment_μB_per_formula_unit": 1.0}, "list_of_orders": [{"order": "parallel spins", "energy_meV_per_magnetic_atom": 0}, {"order": "no moments", "energy_meV_per_magnetic_atom": 7.1}]}, "structure": {"cell": {"a": 3.961, "b": 15.733, "c": 9.77}, "sites": [["Y", "2a", 0, 0, 0], ["Y", "4d", 0, 0.1267, 0.4147], ["Y", "4d", 0, 0.3148, 0.6203], ["Y", "4d", 0, 0.3573, 0.2663], ["Pd", "4d", 0, 0.2391, 0.9267], ["Te", "2a", 0, 0, 0.663], ["Te", "2b", 0, 0.5, 0.7589]], "relaxed_in": "r²SCAN", "starting_structure": "a calculated one, made by putting other elements into a structure from the Materials Project or the Crystallography Open Database and relaxing it with the learned potential PET-OMat"}, "ground_state": {"method": "r²SCAN", "program": "dft", "energy_above_hull_meV_per_atom": 0}, "notes_on_the_results": {"notes": ["By their coarse meshes of k-points, the list's energies can be several meV off.", "The magnetic order is undecided, since the lowest states are too close to rank with confidence. One of them has no moments, and the values are for another. The pairs that Te bridges at over 140° are Y–Te–Y at 6.02 Å (140°). DFT often gives a metal weak moments that the real one lacks, so this one's may not be real.", "No state is clearly lower than this one, of those found from seven collinear starts. The list's distances and energies, per magnetic atom, are from rougher runs with fewer k-points, on the structure relaxed from parallel spins. With the two compared states relaxed and with the full k-points, the best other state lies 2.0 meV per magnetic atom higher. Most of the moment lies outside the spheres of the atoms that count as magnetic, so these energies aren't couplings between those atoms' spins. One rougher run, whose opposed spins are slight within the atomic spheres, ended 1.0 meV per magnetic atom above parallel spins, and isn't counted among the other states. The atoms that count as magnetic here are 4/7 of the Y."]}}